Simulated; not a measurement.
{"formula": "Hf2Ir2Au", "space_group": "P4/mbm", "property": "Bader charges", "method": {"name": "r²SCAN, with Bader's analysis of the density", "program": "our DFT code", "known_error": "In our tests on over 100 crystals, our DFT code's and VASP's mean charges of an element differed by 0.01 e in the median, and by about 0.3 e at most, in perchlorates, where our DFT code's match a calculation with all the electrons."}, "notes": ["A Bader charge is not an oxidation state: in a salt it's usually smaller, and in an alloy it also counts how the atoms share the space.", "Our own script averages the atoms' charges, and gives any maximum of the density on a bond between two like atoms of a non-metal or metalloid to those atoms.", "Electrons between the atoms, as in an electride, count as an atom's unless the density has a maximum there.", "The values leave out spin–orbit coupling."], "structure": {"cell": {"a": 7.596, "c": 3.122}, "sites": [["Hf", "4g", 0.1607, 0.6607, 0], ["Ir", "4h", 0.3633, 0.8633, 0.5], ["Au", "2b", 0, 0, 0.5]], "relaxed_in": "r²SCAN", "starting_structure": "a calculated one from the Alexandria database"}, "values": {"mean_charges_e": {"Hf": 1.82, "Ir": -1.54, "Au": -0.57}, "mean_basin_volumes_Å3": {"Hf": 12.4, "Ir": 21.6, "Au": 22.1}}, "ground_state": {"method": "r²SCAN", "program": "our DFT code", "energy_above_hull_meV_per_atom": 75, "magnetic_order": "none"}, "run_times": {"this_property": ["Our DFT code, r²SCAN single point with Bader charges (10 atoms, 500 k-points): 42 s on 4 vCPUs (Intel Xeon)."]}}